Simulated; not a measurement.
{"formula": "LiMn2O4", "space_group": "C2/m", "property": "a calculation that gave no result", "of": {"calculation": "magnetocrystalline anisotropy", "settings": {"functional": "r2SCAN", "self-consistent": false}}, "method": {"name": "magnetocrystalline anisotropy, for the crystal as relaxed in r²SCAN+U (U = 1.7 eV on Mn)", "program": "dft"}, "notes": ["The remaining notes are on the crystal's structure and ground state.", "In our tests on oxides, the gap in r²SCAN with a U missed measured ones by 0.5 eV on average, and was about as often too wide as too narrow.", "r²SCAN+U can choose the wrong magnetic order, or give one to a crystal that really has none.", "With a U, an order of the d orbitals can distort a crystal far more than it really does."], "structure": {"cell": {"a": 10.359, "b": 5.682, "c": 5.727, "beta": 123.2}, "sites": [["Li", "4i", 0.3878, 0, 0.6369], ["Mn", "2a", 0, 0, 0], ["Mn", "2c", 0, 0, 0.5], ["Mn", "4e", 0.25, 0.25, 0], ["O", "4i", 0.2518, 0, 0.2223], ["O", "4i", 0.2529, 0, 0.7818], ["O", "8j", 0.0271, 0.2264, 0.7763]], "relaxed_in": "r²SCAN+U (U = 1.7 eV on Mn)", "starting_structure": "a measured one from the Crystallography Open Database"}, "ground_state": {"method": "r²SCAN+U", "program": "dft", "energy_above_hull_meV_per_atom": 3, "magnetic_order": "ferrimagnetic"}, "notes_on_the_results": {"notes": ["The anisotropy is not settled, since the spins' response to spin–orbit coupling comes out unstable. An unstable response may be the method's fault, or the calculated collinear order may be no minimum.", "The remaining notes are on the crystal's structure and ground state.", "The crystal's structure is within 0.1 Å of space group Imma.", "The crystal's relaxation began in space group Fd-3m with 14 atoms in the primitive cell, and didn't keep that symmetry."]}, "run_times": {"this_calculation": ["r²SCAN single point with force-theorem magnetic anisotropy, stopped by an error, 3 runs (14 atoms, 5×5×5 k-mesh, spin-polarised): 26 to 45 s each on 16 vCPUs (AMD EPYC), summing to 99 s."]}}